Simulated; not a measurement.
{"title": "C₂H₄(g) → C₂H₄*, at the two atoms of the upper terrace's last dimer (bare Si and bare Si) on otherwise H-covered Si(001)-2×1 with rebonded SB steps", "sort": "addition to dangling bonds", "process": "epitaxy on Si from the vapour, or its doping, pretreatment or contamination", "equation": "C₂H₄(g) → C₂H₄*", "surface": "H-covered Si(001)-2×1 with rebonded SB steps: a strip of the top layer, three dimers long, that repeats every eight surface spacings. The steps cross its dimer rows, and the lower terrace's first atoms are bonded to their edges. Each dangling bond bears H, except at the reacting site. The site is the two atoms of the upper terrace's last dimer (Si and Si), which are bare. What it costs to uncover a site isn't counted. In the equation, * marks a group on the surface.", "molecules": ["ethylene"], "series": [{"series": "addition to dangling bonds, as the reaction changes (crystal: Si; face: (001)-2×1 with rebonded SB steps; cover of the other sites: H; at the two atoms of the upper terrace's last dimer (bare Si and bare Si))", "what_changes": "the reaction", "here": "C₂H₄(g) → C₂H₄*"}, {"series": "addition to dangling bonds, as the site changes (reaction: C₂H₄(g) → C₂H₄*; crystal: Si; face: (001)-2×1 with rebonded SB steps; cover of the other sites: H)", "what_changes": "the site", "here": "at the two atoms of the upper terrace's last dimer (bare Si and bare Si)"}, {"series": "addition to dangling bonds, as the cover of the other sites changes (reaction: C₂H₄(g) → C₂H₄*; crystal: Si; face: (001)-2×1 with rebonded SB steps; at the two atoms of the upper terrace's last dimer (bare Si and bare Si))", "what_changes": "the cover of the other sites", "here": "H"}], "method": {"slab": "The slab has 7 atomic layers, and was built at the bulk's r²SCAN+rVV10 lattice constants. Its lowest two layers are held, as is the underside's ending of H. The top's reconstruction and cover were chosen, and weren't tested against others. For this record DFT relaxed all but the 128 held atoms of the slab's 294 (Si₂₀₄H₉₀), in a periodic cell of 15.37 by 30.75 Å at 90° (4.73 nm²) that is 25 Å high.", "dft": "Plane-wave PAW DFT in our DFT code, with a cutoff of 510 eV (around which the plane waves fade out), the single k-point (0.25, 0.25), Gaussian smearing of 0.02 eV and a dipole correction. Each gas is one molecule in a box, at the same cutoff. Structures were converged on r²SCAN+rVV10's own forces, to 0.03 eV/Å unless a doubt says otherwise, by our optimiser, in which a learned potential only chooses the next point. Each energy is then a single point with a search for lower electronic states, magnetic ones included. The values in HSE06-D3(BJ), rev-vdW-DF2 and RPBE are such single points on r²SCAN+rVV10's structures, and not those methods' own minima or saddles. RPBE has no dispersion term, so can put a state that dispersion binds, as it does a large adsorbed molecule, far too high.", "search": "Paths were searched with the potential PET-MAD (PET-MAD-S 1.6, learned from r²SCAN without spin), with D3(BJ) added. From 1 choice of reacting atoms it relaxed 97 poses with the bonds half made, tried to climb from 4 of them to saddles, and drove the bonds from 10 other starts, and found 10 paths, repeats included. 2 of the lowest paths were then tried in DFT. The record gives one that runs downhill from the gas if there is one, and otherwise the lowest, preferring those without side reactions. Each saddle has a negative curvature in DFT, and was followed down on both sides. A lower path, or another reaction altogether, may exist. Any barrier between the gas and the path's start wasn't searched for in DFT.", "clusters": "A value “on a cluster” is the slab's in HSE06-D3(BJ), plus the named method's less HSE06-D3(BJ)'s on C2H16Si9, which is cut from each structure around the reacting atoms, with H on its 12 cut bonds. A gas is its own cluster. Those runs are our DFT code's, all-electron and scalar-relativistic, with the functionals in x2c-TZVPPall with added diffuse functions, and with no counterpoise correction. CCSD(T) is on restricted Hartree–Fock orbitals, with a frozen core and frozen natural orbitals, in x2c-TZVPPall, and MP2 adds the step to x2c-QZVPPall with diffuse functions, without extrapolating. Whatever the cluster leaves out, such as most of a molecule's binding by dispersion, stays the hybrid's. As a test of the cut, the change from r²SCAN+rVV10 to HSE06-D3(BJ) in the reaction energy differs by 0.06 eV between cluster and slab, or 2% of that value.", "zero_point_terms": "They are harmonic, from the vibrations of 12 atoms at and around the reacting bonds, with all the others held. Each is for r²SCAN+rVV10's own states, and needn't suit a method whose value is between others."}, "known_errors": ["This sort of step missed our check against measurements. Against the measured activation energy of acetylene's sticking on Si(001), with zero-point terms added and the lowest of our mechanisms, r²SCAN+rVV10 was 0.50 eV too low (311% of its size). On the same structures the error was 0.48 eV (302%) in HSE06-D3(BJ), 0.41 eV (255%) in rev-vdW-DF2, 0.01 eV (6%) in RPBE. An apparent activation energy of sticking is only a rough measure of the saddle's energy from the gas.", "In 94 random steps of this kind, a second search with two to four times the tries found a path more than 0.1 eV lower, or one with no barrier, in 6, where barriers averaged 1.0 eV. Six slower ones hadn't ended, and neither search can find a mechanism that wasn't among its routes.", "On our structures, mostly of non-metals, VASP's single points repeated 133 of r²SCAN+rVV10's barriers to 0.008 eV on average (1% of their mean size), and 159 reaction energies to 0.012 eV (1%). A finer k-mesh moved such values by under 0.01 eV on average (under 1%), and by 0.17 eV at most.", "Energies are electronic ones, extrapolated to no smearing, with no zero-point, thermal or entropy terms and no spin–orbit coupling. They hold for this slab and coverage, and the slab's size wasn't varied for this case."], "reacting_bonds": {"site_and_mechanism": "one C atom bonds to each site", "bonds_to_form": ["C295–Si3", "C296–Si4"]}, "outcome": "One saddle was found on the path.", "values": [{"quantity": "barrier", "definition": "The energy of the saddle less that of the path's start.", "eV": {"r²SCAN+rVV10": 0.01, "CCSD(T) on a cluster": 0.08, "HSE06-D3(BJ)": 0.04, "rev-vdW-DF2": 0.02, "RPBE": 0.0, "ωB97M-V on a cluster": 0.11}, "agreement": "The slab's 3 methods with dispersion span 0.03 eV.", "zero_point_term_to_add_eV": {"r²SCAN+rVV10": -0.01}}, {"quantity": "saddle's energy from the gas", "definition": "The energy of the saddle less that of the reactants apart. It's negative where the saddle lies below the gas's level.", "eV": {"r²SCAN+rVV10": -0.49, "CCSD(T) on a cluster": -0.18, "HSE06-D3(BJ)": -0.48, "rev-vdW-DF2": -0.45, "RPBE": -0.04, "ωB97M-V on a cluster": -0.39}, "agreement": "The slab's 3 methods with dispersion agree on the sign, and span 0.04 eV, or 8% of r²SCAN+rVV10's value. RPBE, without dispersion, has the same sign as r²SCAN+rVV10.", "zero_point_term_to_add_eV": {"r²SCAN+rVV10": 0.05}}, {"quantity": "reverse barrier", "definition": "The energy of the saddle less that of the path's end.", "eV": {"r²SCAN+rVV10": 1.88, "CCSD(T) on a cluster": 1.99, "HSE06-D3(BJ)": 1.93, "rev-vdW-DF2": 1.69, "RPBE": 1.72, "ωB97M-V on a cluster": 2.05}, "agreement": "The slab's 3 methods with dispersion span 0.24 eV, or 13% of r²SCAN+rVV10's value.", "zero_point_term_to_add_eV": {"r²SCAN+rVV10": -0.05}}, {"quantity": "adsorption energy", "definition": "The energy of the path's start less that of the reactants apart. It's negative where the gas binds, before it reacts. Only places near the reacting sites were searched.", "eV": {"r²SCAN+rVV10": -0.5, "CCSD(T) on a cluster": -0.26, "HSE06-D3(BJ)": -0.52, "rev-vdW-DF2": -0.47, "RPBE": -0.04, "ωB97M-V on a cluster": -0.5}, "agreement": "The slab's 3 methods with dispersion agree on the sign, and span 0.05 eV, or 10% of r²SCAN+rVV10's value. RPBE, without dispersion, has the same sign as r²SCAN+rVV10.", "zero_point_term_to_add_eV": {"r²SCAN+rVV10": 0.06}}, {"quantity": "reaction energy", "definition": "The energy of the path's end less that of the reactants apart. It's negative where the step releases energy. The product is the minimum in which this path ends, and may not be the lowest.", "eV": {"r²SCAN+rVV10": -2.37, "CCSD(T) on a cluster": -2.18, "HSE06-D3(BJ)": -2.42, "rev-vdW-DF2": -2.15, "RPBE": -1.76, "ωB97M-V on a cluster": -2.44}, "agreement": "The slab's 3 methods with dispersion agree on the sign, and span 0.27 eV, or 11% of r²SCAN+rVV10's value. RPBE, without dispersion, has the same sign as r²SCAN+rVV10.", "zero_point_term_to_add_eV": {"r²SCAN+rVV10": 0.1}}], "rate_constants": {"about": "log₁₀ of rates in s⁻¹ over one saddle at one site, by harmonic transition-state theory. Each takes its method's energies, and r²SCAN+rVV10's quantum vibrations of the atoms that the zero-point terms cover, with those under 50 cm⁻¹ raised to that. The spread is that of the methods with dispersion. It isn't the whole error, since tunnelling, other paths, anharmonic motion and the other atoms' entropy are left out. None is given where a barrier is too low for the theory, or from a molecule that the method binds by under 3kT. They haven't been checked against measurements, and aren't rates of growth or etching.", "tables": [{"of": "From the gas over the saddle. It's for a free site and an ideal gas at 1 Torr, and holds while adsorbed molecules mostly desorb again. None is given where they would mostly fill the site.", "rates": [{"celsius": 400, "log10_per_second": {"r²SCAN+rVV10": 4.8, "CCSD(T) on a cluster": 2.5, "HSE06-D3(BJ)": 4.7, "rev-vdW-DF2": 4.5, "RPBE": 1.4, "ωB97M-V on a cluster": 4.0}, "spread_in_decades": 2.3}, {"celsius": 600, "log10_per_second": {"r²SCAN+rVV10": 4.1, "CCSD(T) on a cluster": 2.4, "HSE06-D3(BJ)": 4.1, "rev-vdW-DF2": 3.9, "RPBE": 1.5, "ωB97M-V on a cluster": 3.6}, "spread_in_decades": 1.7}, {"celsius": 800, "log10_per_second": {"r²SCAN+rVV10": 3.8, "CCSD(T) on a cluster": 2.3, "HSE06-D3(BJ)": 3.7, "rev-vdW-DF2": 3.6, "RPBE": 1.6, "ωB97M-V on a cluster": 3.3}, "spread_in_decades": 1.5}, {"celsius": 1000, "log10_per_second": {"r²SCAN+rVV10": 3.5, "CCSD(T) on a cluster": 2.3, "HSE06-D3(BJ)": 3.5, "rev-vdW-DF2": 3.4, "RPBE": 1.8, "ωB97M-V on a cluster": 3.2}, "spread_in_decades": 1.2}]}, {"of": "From the path's start over the saddle. The molecule can desorb instead, so this doesn't rank gases by how readily they react.", "rates": [{"celsius": 400, "log10_per_second": {"r²SCAN+rVV10": null, "CCSD(T) on a cluster": 11.8, "HSE06-D3(BJ)": null, "rev-vdW-DF2": null, "RPBE": null, "ωB97M-V on a cluster": 11.6}}, {"celsius": 600, "log10_per_second": {"r²SCAN+rVV10": null, "CCSD(T) on a cluster": null, "HSE06-D3(BJ)": null, "rev-vdW-DF2": null, "RPBE": null, "ωB97M-V on a cluster": 11.8}}, {"celsius": 800, "log10_per_second": {"r²SCAN+rVV10": null, "CCSD(T) on a cluster": null, "HSE06-D3(BJ)": null, "rev-vdW-DF2": null, "RPBE": null, "ωB97M-V on a cluster": 11.9}}, {"celsius": 1000, "log10_per_second": {"r²SCAN+rVV10": null, "CCSD(T) on a cluster": null, "HSE06-D3(BJ)": null, "rev-vdW-DF2": null, "RPBE": null, "ωB97M-V on a cluster": 12.0}}]}, {"of": "Backwards from the path's end over the saddle.", "rates": [{"celsius": 400, "log10_per_second": {"r²SCAN+rVV10": -0.2, "CCSD(T) on a cluster": -1.1, "HSE06-D3(BJ)": -0.6, "rev-vdW-DF2": 1.2, "RPBE": 1.0, "ωB97M-V on a cluster": -1.5}, "spread_in_decades": 2.7}, {"celsius": 600, "log10_per_second": {"r²SCAN+rVV10": 3.1, "CCSD(T) on a cluster": 2.4, "HSE06-D3(BJ)": 2.7, "rev-vdW-DF2": 4.1, "RPBE": 3.9, "ωB97M-V on a cluster": 2.1}, "spread_in_decades": 2.0}, {"celsius": 800, "log10_per_second": {"r²SCAN+rVV10": 5.1, "CCSD(T) on a cluster": 4.5, "HSE06-D3(BJ)": 4.8, "rev-vdW-DF2": 6.0, "RPBE": 5.8, "ωB97M-V on a cluster": 4.3}, "spread_in_decades": 1.7}, {"celsius": 1000, "log10_per_second": {"r²SCAN+rVV10": 6.5, "CCSD(T) on a cluster": 6.0, "HSE06-D3(BJ)": 6.3, "rev-vdW-DF2": 7.2, "RPBE": 7.1, "ωB97M-V on a cluster": 5.8}, "spread_in_decades": 1.4}]}]}, "notes": ["In the potential, 9 of the 10 paths that were found reached the product with no saddle."], "states": {"about": "All of these are r²SCAN+rVV10's, unless a key names another method. An atom's number is its place in the cell, and a bonded neighbour is any atom within about 1.3 times the sum of the covalent radii, which at a saddle can be a mere contact. Energies count from the surface before the step, with any arriving gas far away. An imaginary wavenumber is from DFT's curvature along a direction that the optimiser's model gave, so its size is a lower limit. Stiff vibrations are the harmonic ones above 1300 cm⁻¹, of the atoms around the reacting bonds alone. Bader's charges are left out where their basins were doubtful, and on a slab with covalent bonds between like atoms, where their signs can mislead. Löwdin's are on another scale, and are too positive by the electrons that their orbitals miss, as their mean shows. Atoms' moments are Hirshfeld's. A slab's gap and edges are those of the whole thin slab at its k-points, surface states and underside included, so they aren't the material's own. Those points omit Γ, so they can overstate even the slab's gap, and serve only to compare states. Where a molecule has no bound empty level, its LUMO is a state of its box. The dipole is the whole cell's, and is positive where its positive end is on top.", "in_order": [{"state": "the surface before the step", "is": "a minimum", "bonded_neighbours_Å": {"Si3": "Si4 2.25, Si27 2.40, Si31 2.41", "Si4": "Si3 2.25, Si32 2.42, Si28 2.43"}, "loewdin_charges_e": {"Si3": 0.1, "Si4": -0.06, "mean of all atoms": 0.04}, "moments_muB": {"cell": 0.0, "Si4": -0.17, "Si3": 0.15}, "gap_eV": {"r²SCAN+rVV10": 0.88, "HSE06-D3(BJ)": 1.2}, "band_edges_from_the_vacuum_eV": {"r²SCAN+rVV10": {"highest_filled": -4.82, "lowest_empty": -3.94}, "HSE06-D3(BJ)": {"highest_filled": -4.94, "lowest_empty": -3.75}}, "dipole_e_Å": 0.43}, {"state": "the arriving gas", "is": "a molecule of C₂H₄", "stiff_vibrations_per_cm": [1384, 1472, 1683, 3119, 3139, 3196, 3226], "bonded_neighbours_Å": {"C295": "H297 1.08, H298 1.08, C296 1.32", "C296": "H300 1.08, H299 1.08, C295 1.32"}, "loewdin_charges_e": {"C295": -0.29, "C296": -0.29, "mean of all atoms": 0.04}, "homo_lumo_gap_eV": {"r²SCAN+rVV10": 6.24, "HSE06-D3(BJ)": 7.1}}, {"state": "the path's start", "is": "a minimum", "energy_eV": -0.5, "lengths_Å": {"C295–Si3": 2.25, "C296–Si4": 3.33}, "stiff_vibrations_per_cm": [1459, 1551, 3127, 3132, 3218, 3242], "bonded_neighbours_Å": {"Si3": "C295 2.25, C296 2.25, Si4 2.43, Si31 2.45, Si27 2.49", "Si4": "Si3 2.43, Si28 2.49, Si32 2.49", "C295": "H298 1.08, H297 1.08, C296 1.38, Si3 2.25", "C296": "H300 1.08, H299 1.08, C295 1.38, Si3 2.25"}, "loewdin_charges_e": {"Si3": 0.31, "Si4": -0.21, "C295": -0.27, "C296": -0.26, "mean of all atoms": 0.04}, "gap_eV": {"r²SCAN+rVV10": 0.92, "HSE06-D3(BJ)": 1.29}, "dipole_e_Å": 0.79, "other_bonds_since_the_reactants": "Si3–C296 formed"}, {"state": "the saddle", "is": "a saddle", "energy_eV": -0.49, "lengths_Å": {"C295–Si3": 2.14, "C296–Si4": 3.08}, "imaginary_wavenumber_per_cm": 82, "stiff_vibrations_per_cm": [1455, 1533, 3124, 3142, 3217, 3250], "bonded_neighbours_Å": {"Si3": "C295 2.14, C296 2.31, Si4 2.42, Si31 2.46, Si27 2.49", "Si4": "Si3 2.42, Si32 2.47, Si28 2.48", "C295": "H298 1.08, H297 1.08, C296 1.39, Si3 2.14", "C296": "H300 1.08, H299 1.08, C295 1.39, Si3 2.31"}, "loewdin_charges_e": {"Si3": 0.33, "Si4": -0.2, "C295": -0.35, "C296": -0.23, "mean of all atoms": 0.04}, "gap_eV": {"r²SCAN+rVV10": 0.86, "HSE06-D3(BJ)": 1.2}, "dipole_e_Å": 0.82}, {"state": "the path's end", "is": "a minimum", "energy_eV": -2.37, "lengths_Å": {"C295–Si3": 1.93, "C296–Si4": 1.94}, "stiff_vibrations_per_cm": [1428, 1436, 3032, 3041, 3081, 3099], "bonded_neighbours_Å": {"Si3": "C295 1.93, Si4 2.37, Si27 2.43, Si31 2.45", "Si4": "C296 1.94, Si3 2.37, Si28 2.44, Si32 2.44", "C295": "H297 1.09, H298 1.09, C296 1.56, Si3 1.93", "C296": "H300 1.09, H299 1.09, C295 1.56, Si4 1.94"}, "loewdin_charges_e": {"Si3": 0.31, "Si4": 0.3, "C295": -0.51, "C296": -0.51, "mean of all atoms": 0.04}, "gap_eV": {"r²SCAN+rVV10": 1.43, "HSE06-D3(BJ)": 1.87}, "dipole_e_Å": 0.69}]}, "structures": {"about": "Positions in Å of the reacting groups and the atoms that hold them, with the vacuum along +z. The slab is periodic in its plane, so two bonded atoms may be printed a cell apart. The minima and saddles are r²SCAN+rVV10's.", "the path's start": "Si3 8.58 15.10 14.73; Si4 10.97 15.04 15.17; Si27 7.77 13.09 13.52; Si28 11.46 13.18 13.60; Si31 7.81 17.23 13.77; Si32 11.39 17.10 13.84; C295 7.12 14.69 16.38; C296 8.15 15.42 16.91; H297 6.24 15.17 15.96; H298 7.06 13.62 16.54; H299 8.13 16.51 16.91; H300 8.94 14.95 17.48", "the saddle": "Si3 8.55 15.09 14.73; Si4 10.94 15.06 15.11; Si27 7.76 13.06 13.53; Si28 11.46 13.17 13.59; Si31 7.82 17.24 13.77; Si32 11.40 17.12 13.83; C295 7.36 14.94 16.50; C296 8.55 15.44 17.02; H297 6.54 15.62 16.25; H298 7.09 13.90 16.65; H299 8.74 16.50 17.06; H300 9.26 14.79 17.51", "the path's end": "Si3 8.42 15.07 14.84; Si4 10.80 15.09 14.84; Si27 7.72 13.11 13.57; Si28 11.49 13.11 13.59; Si31 7.78 17.20 13.82; Si32 11.44 17.20 13.80; C295 8.83 14.99 16.73; C296 10.38 15.20 16.73; H297 8.30 15.73 17.34; H298 8.57 14.00 17.11; H299 10.64 16.20 17.08; H300 10.90 14.48 17.36"}, "run_times": ["relaxations with the learned potential PET-MAD and D3(BJ) (294 atoms): 118 s on 8 vCPUs (AMD EPYC).", "search for the step's paths with the learned potential PET-MAD and D3(BJ) (300 atoms): 2,358 s on 16 vCPUs (AMD EPYC).", "r²SCAN+rVV10 relaxation in our DFT code, with the learned potential PET-MAD choosing the steps, 3 runs (294 to 300 atoms): 231 to 784 s each on 16 vCPUs (AMD EPYC, Intel Xeon).", "a run of our DFT code that needed more memory, 9 runs (294 to 300 atoms): 288 to 10,901 s each on 16 vCPUs (AMD EPYC, AMD EPYC 9755, Intel Xeon).", "r²SCAN+rVV10 single point in our DFT code, with a search for lower electronic states, 6 runs (294 to 300 atoms): 396 to 1,498 s each on 32 vCPUs (AMD EPYC, AMD EPYC 9755, Intel Xeon).", "r²SCAN+rVV10 relaxation of a molecule in our DFT code, with the learned potential PET-MAD choosing the steps (6 atoms): 15 s on 8 vCPUs (AMD EPYC).", "r²SCAN+rVV10 single point of a molecule in our DFT code, with a search for lower electronic states (6 atoms): 28 s on 8 vCPUs (AMD EPYC).", "r²SCAN+rVV10 search for saddles and their ends in our DFT code, with the learned potential PET-MAD choosing the steps (300 atoms): 9,200 s on 32 vCPUs (AMD EPYC).", "rev-vdW-DF2 single point of a molecule in our DFT code, with a search for lower electronic states (6 atoms): 9 s on 8 vCPUs (AMD EPYC).", "RPBE single point of a molecule in our DFT code, with a search for lower electronic states (6 atoms): 5 s on 8 vCPUs (AMD EPYC).", "HSE06-D3(BJ) single point of a molecule in our DFT code, with a search for lower electronic states (6 atoms): 13 s on 8 vCPUs (AMD EPYC).", "rev-vdW-DF2 single point in our DFT code, with a search for lower electronic states (294 atoms): 308 s on 32 vCPUs (AMD EPYC).", "RPBE single point in our DFT code, with a search for lower electronic states (294 atoms): 599 s on 16 vCPUs (Intel Xeon).", "HSE06-D3(BJ) single point in our DFT code, with a search for lower electronic states (294 atoms): 80 s on one H100.", "rev-vdW-DF2 single points on 3 structures in our DFT code, with a search for lower electronic states (300 atoms): 1,254 s on 32 vCPUs (Intel Xeon).", "RPBE single points on 3 structures in our DFT code, with a search for lower electronic states (300 atoms): 1,298 s on 16 vCPUs (Intel Xeon).", "HSE06-D3(BJ) single points on 3 structures in our DFT code, with a search for lower electronic states (300 atoms): 148 s on one H100.", "r²SCAN+rVV10 force constants by finite differences in our DFT code, 4 runs (294 to 300 atoms): 1,394 to 5,662 s each on 16 vCPUs (AMD EPYC, Intel Xeon).", "r²SCAN+rVV10 force constants by finite differences in our DFT code (6 atoms): 66 s on 8 vCPUs (AMD EPYC).", "single points of a molecule or a capped cluster in HSE06-D3(BJ), ωB97M-V, r²SCAN+rVV10, in a triple-zeta basis, in our DFT code, 5 runs (6 to 27 atoms): 3 to 99 s each on 8 vCPUs (AMD EPYC, Intel Xeon).", "CCSD(T) of a molecule or a capped cluster in a triple-zeta basis, with MP2 in a quadruple-zeta one, in our DFT code, 4 runs (21 to 27 atoms): 117 to 533 s each on 32 vCPUs (Intel Xeon).", "CCSD(T) of a molecule or a capped cluster in a triple-zeta basis, with MP2 in a quadruple-zeta one, in our DFT code (6 atoms): 5 s on 8 vCPUs (AMD EPYC)."]}